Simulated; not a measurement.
{"formula": "Ti3Zn2In", "space_group": "P4/mmm", "property": "altermagnetism and spin splitting", "method": {"name": "r²SCAN", "program": "dft", "known_error": "Its classing of a given order agreed with a second analysis for all 137 antiferromagnets in our tests, so it is as sure as the calculated order and structure."}, "notes": ["The remaining notes are on the crystal's structure and ground state.", "r²SCAN can give a metal moments that are too large, or that the real one lacks, and can choose the wrong order."], "caution": "The crystal's structure or ground state is in some doubt; see the notes after the results.", "values": {"is_altermagnet": false, "largest_spin_moment_within_a_sphere_μB": 0.82}, "structure": {"cell": {"a": 2.878, "c": 12.069}, "sites": [["Ti", "1a", 0, 0, 0], ["Ti", "2g", 0, 0, 0.3119], ["Zn", "2h", 0.5, 0.5, 0.1576], ["In", "1d", 0.5, 0.5, 0.5]], "relaxed_in": "r²SCAN", "starting_structure": "a calculated one from the Alexandria database"}, "ground_state": {"method": "r²SCAN", "program": "dft", "energy_above_hull_meV_per_atom": 16, "magnetic_order": "antiferromagnetic", "kind_of_order_is_decided_in_this_method": false}, "notes_on_the_results": {"notes": ["In the calculated order, spins are parallel out to 2.88 Å, and opposed in all of the Ti1–Ti2 pairs at 3.76 Å and in none of the Ti1–Ti1 pairs at 4.07 Å. An element's sites are numbered as they come in the structure. The real crystal's pattern can be another.", "It isn't an altermagnet, since a translation takes one spin's atoms to the other's, which makes the two spins' bands the same at every k-point. None of the orders that were searched is one.", "The remaining notes are on the crystal's structure and ground state.", "The magnetic order is undecided, since the lowest states are too close to rank with confidence."]}}